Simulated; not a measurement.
{"formula": "Am2O2(CO3)", "space_group": "Cmcm", "property": "relaxed structure and formation energy", "method": {"name": "r²SCAN", "program": "dft", "known_error": "On compounds of Pa to Cm in our tests, with or without rVV10, it missed over 50 measured formation enthalpies by 0.07 to 0.08 eV per atom and 147 volumes by 2.2% on average."}, "notes": ["DFT took every step of the relaxation. No distortion of lower symmetry was looked for, except any that an order of spins or orbitals brings, so the crystal may be unstable against one.", "The values with spin–orbit coupling rest on a further run, with no atom moved and the spins started along c. All the others leave it out. With Pa to Cm we haven't tested the coupling's effect on the formation energy against measurement, and it can differ much between functionals and between programs.", "The hull is built from a list of measured and predicted phases of these elements, in the same method. Most of those were relaxed by a learned potential and then loosely by DFT, which in a few left the potential's cell as it was.", "In our tests the cohesive energies of Th to Cm missed by up to 1 eV per atom.", "The density takes Am's mass number as 243.", "A label such as O1 counts that element's sites, in the structure's order.", "Nearly all the compounds of Am from which the hull is built are copies of like elements' compounds, so a missing competing phase is likelier than usual.", "A partly filled 5f shell has several states in r²SCAN, and a calculation can end in one that is up to 0.1 eV per atom above the lowest, with another gap and another ranking of the magnetic orders. In our tests against measurement, r²SCAN bound trivalent americium too weakly, by about 0.8 eV for each Am atom, and tetravalent by 0.4. So it can make americium divalent where it really isn't.", "The moments on americium are the spins alone, without the orbital moment. In trivalent americium, the usual kind, the orbital moment cancels the spin, so americium may really have no moment.", "Americium has no stable isotope, so this crystal is radioactive.", "Its two gaps alone don't show whether spin–orbit coupling has inverted the bands.", "With spin–orbit coupling a gap in r²SCAN is usually too narrow, unless the bands are inverted, so it needn't be nearer the real one than the gap without.", "r²SCAN can choose the wrong magnetic order, or give one to a crystal that really has none."], "caution": "Some of these results are doubtful; see the notes after them.", "values": {"formation_energy_eV_per_atom": -2.68, "energy_above_hull_meV_per_atom": 0, "cohesive_energy_eV_per_atom": 5.98, "band_gap_eV": 0.42, "gap_is_direct": true, "least_direct_gap_eV": 0.42, "density_g_per_cm3": 8.98, "volume_Å3_per_atom": 13.36, "magnetic_order": "ferromagnetic", "kind_of_order_is_decided_in_this_method": false, "net_moment_μB_per_formula_unit": 12.0, "formation_energy_with_spin_orbit_eV_per_atom": -2.702, "band_gap_with_spin_orbit_eV": 0.27, "dimensions_of_bonding": 3, "is_polar": false, "nearest_neighbours_Å": {"C–O": 1.28, "Am–O": 2.31}, "neighbours": {"Am": "8 O at 2.31 to 2.70 Å [AmO₈ cube]", "C": "3 O (1 at 1.28 and 2 at 1.29 Å)", "O1": "1 C at 1.28 Å and 2 Am at 2.47 Å", "O2": "4 Am (1 at 2.31, 2 at 2.37 and 1 at 2.40 Å)", "O3": "1 C at 1.29 Å and 3 Am (2 at 2.60 and 1 at 2.70 Å)"}, "shortest_distances_of_other_pairs_Å": {"Am–C": 3.0, "Am–Am": 3.7}, "lowest_mixture_of_other_formulas": [{"formula": "Am11O20", "space_group": "P-1", "share_of_atoms": 0.59, "formation_energy_eV_per_atom": -3.176, "structure_is_by_analogy": true}, {"formula": "Am(CO3)2", "space_group": "C2/c", "share_of_atoms": 0.367, "formation_energy_eV_per_atom": -1.948, "structure_is_by_analogy": true}, {"formula": "C", "share_of_atoms": 0.043}], "energy_above_that_mixture_meV_per_atom": -92}, "structure": {"cell": {"a": 3.939, "b": 6.999, "c": 15.503}, "sites": [["Am", "8f", 0, 0.1679, 0.0939], ["C", "4c", 0, 0.4218, 0.25], ["O", "4c", 0, 0.2389, 0.25], ["O", "8f", 0, 0.1645, 0.5554], ["O", "8f", 0, 0.4923, 0.6766]], "relaxed_in": "r²SCAN", "before_relaxation": {"source": "a guess, made by putting other elements into another crystal's structure, with its cell estimated from like compounds, by learned potentials and a fit to DFT's volumes", "space_group": "Cmcm", "cell": {"a": 3.915, "b": 7.034, "c": 15.664}, "sites": [["Am", "8f", 0, 0.1649, 0.0945], ["C", "4c", 0, 0.4262, 0.25], ["O", "4c", 0, 0.2451, 0.25], ["O", "8f", 0, 0.1646, 0.5575], ["O", "8f", 0, 0.4873, 0.6772]]}}, "notes_on_the_results": {"notes": ["Through its 8 O, Am shares edges with 9 Am and 1 C, and corners with 1 Am and 2 C. Through its 3 O, C shares edges with 2 Am, and corners with 4 Am.", "The formation energy is relative to distorted double hcp Am (antiferromagnetic in r²SCAN, unlike the real metal), graphite and O₂ molecules.", "Another structure of this formula, one built by analogy with a form of Dy₂CO₅, in space group Ama2, lies 1 meV per atom above the crystal, which counts as a tie, and has nearly the same volume.", "The relaxed crystal is itself among the listed phases, one built by analogy with a form of Nd₂CO₅.", "The magnetic order is undecided, since the lowest states are too close to rank with confidence.", "The gap depends on the order: in r²SCAN and on the same k-points, another state, with opposed spins and no net moment, has a gap that is 0.30 eV wider.", "The band gap is direct, at Γ. Both edges of the gap belong to the majority spin. The valence bands are as high at a point near k = (0.13, 0, 0), to within 0.01 eV. r²SCAN puts the filled 5f levels of americium too high and the empty ones too low, so the real gap may be much wider than r²SCAN's, as it was by 1.5 to 2 eV in our tests of three dioxides. Here k is in the reciprocal axes of the conventional cell."]}, "run_times": {"relaxation_and_ground_state": ["r²SCAN single point, 8 runs (16 atoms, spin-polarised): from 47 s (48 k-points) to 2.0 min (60 k-points, light settings) on 4 vCPUs (Intel Xeon), summing to 11 min.", "r²SCAN single point, 11 runs (spin-polarised): from 13 s (32 atoms, 30 k-points, light settings) to 86 s (32 atoms, 48 k-points, light settings) on 16 vCPUs, summing to 6.5 min.", "r²SCAN relaxation, 2 runs (16 atoms, spin-polarised): 47 s (80 k-points, 8 steps) and 5.3 min (192 k-points, 5 steps) on 16 vCPUs.", "r²SCAN single point with band energies, 2 runs (16 atoms, 192 k-points, spin-polarised): 55 s (bands at 132 k-points) and 56 s (bands at 12 k-points) on 16 vCPUs.", "r²SCAN single point with band energies (16 atoms, 60 k-points, bands at 15 k-points, spin-polarised): 1.7 min on 4 vCPUs (Intel Xeon).", "r²SCAN+SOC single point with band energies, 2 runs (16 atoms, 60 k-points): 79 s (bands at 15 k-points) and 8.1 min (with a search for the band edges over many further k-points) on 16 vCPUs.", "Together these used 7.2 vCPU-hours."]}}